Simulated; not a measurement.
{"formula": "Na5P3O10·6H2O", "space_group": "P-1", "property": "band gap under pressure", "method": {"name": "r²SCAN+rVV10, from cells of slightly less and more volume with the shape and atoms relaxed, at 0 K", "program": "dft", "known_error": "In our tests of r²SCAN on nine mostly stiff crystals without moments, the gap's dE/d ln V was on average 1.0 eV from the measured one and its dE/dP 7 meV per GPa, though a soft crystal's error per GPa can be many times that."}, "notes": ["Its molecules, chains or layers are only weakly bound to one another, so the modulus, and any slope per GPa, is rough.", "The remaining notes are on the crystal's structure and ground state.", "The gap in r²SCAN+rVV10 is typically 20 to 30% too narrow, by our tests."], "values": {"gap_slope_with_pressure_meV_per_GPa": 110, "gap_slope_with_log_volume_eV": -4.12, "least_direct_gap_slope_with_log_volume_eV": -4.09, "hydrostatic_bulk_modulus_GPa": 37.5}, "structure": {"cell": {"a": 7.454, "b": 9.651, "c": 10.207, "alpha": 90.9, "beta": 94.19, "gamma": 92.61}, "sites": [["Na", "2i", 0.0519, 0.0885, 0.3636], ["Na", "2i", 0.0892, 0.4345, 0.3794], ["Na", "2i", 0.2301, 0.7403, 0.8424], ["Na", "2i", 0.4152, 0.4405, 0.6404], ["Na", "2i", 0.4261, 0.0484, 0.6479], ["H", "2i", 0.0624, 0.4896, 0.8836], ["H", "2i", 0.0904, 0.9889, 0.9036], ["H", "2i", 0.0856, 0.1023, 0.0867], ["H", "2i", 0.0952, 0.4176, 0.0895], ["H", "2i", 0.1694, 0.7454, 0.1231], ["H", "2i", 0.3389, 0.2695, 0.2491], ["H", "2i", 0.3764, 0.7353, 0.1251], ["H", "2i", 0.3916, 0.9941, 0.8993], ["H", "2i", 0.3874, 0.2217, 0.3899], ["H", "2i", 0.3847, 0.5073, 0.8914], ["H", "2i", 0.4397, 0.0923, 0.0996], ["H", "2i", 0.4313, 0.4147, 0.0975], ["P", "2i", 0.047, 0.232, 0.6466], ["P", "2i", 0.2601, 0.2463, 0.891], ["P", "2i", 0.2832, 0.7371, 0.5058], ["O", "2i", 0.0161, 0.9142, 0.859], ["O", "2i", 0.0087, 0.4369, 0.1543], ["O", "2i", 0.0653, 0.2277, 0.8045], ["O", "2i", 0.1054, 0.3733, 0.6033], ["O", "2i", 0.1321, 0.1083, 0.5907], ["O", "2i", 0.1581, 0.7443, 0.6158], ["O", "2i", 0.1663, 0.7939, 0.3728], ["O", "2i", 0.2495, 0.382, 0.9681], ["O", "2i", 0.26, 0.12, 0.9793], ["O", "2i", 0.2655, 0.7274, 0.0678], ["O", "2i", 0.2851, 0.2522, 0.3306], ["O", "2i", 0.3324, 0.592, 0.4693], ["O", "2i", 0.4021, 0.2487, 0.7931], ["O", "2i", 0.443, 0.8414, 0.52], ["O", "2i", 0.4521, 0.9285, 0.8453], ["O", "2i", 0.4601, 0.572, 0.8429]], "relaxed_in": "r²SCAN+rVV10", "starting_structure": "a calculated one from the Materials Project"}, "ground_state": {"method": "r²SCAN+rVV10", "program": "dft", "energy_above_hull_meV_per_atom": 13, "band_gap_eV": 5.16, "magnetic_order": "none"}, "notes_on_the_results": {"notes": ["With 2% less and more volume (steps of 0.02 in ln V), and the shape and atoms relaxed, the pressure changes by +0.79 and −0.71 GPa, which is a bulk modulus of 37.5 GPa. Each 1% of volume changes a by 0.32%, b by 0.42% and c by 0.26%, and the angles too.", "The r²SCAN+rVV10 gap changes by +83 meV when squeezed and by −81 meV when stretched, so dE/d ln V is −4.12 eV and dE/dP is 109.7 meV per GPa.", "The least direct gap changes by +83 meV when squeezed and by −81 meV when stretched, so its dE/d ln V is −4.09 eV and its dE/dP is 109.0 meV per GPa."]}, "run_times": {"this_property": ["r²SCAN+rVV10 relaxation in a fixed cell, 9 runs (72 atoms, 60 k-points): from 29 s (1 step) to 5.5 min (8 steps) on 16 vCPUs, summing to 24 min.", "r²SCAN+rVV10 single point with band energies, 3 runs (72 atoms, 12 k-points): from 37 s (bands at 27 k-points) to 75 s (bands at 65 k-points) on 16 vCPUs (Intel Xeon), summing to 2.8 min.", "Together these used 7.0 vCPU-hours."]}}